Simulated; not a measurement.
{"formula": "GeSe", "space_group": "R-3m", "property": "infrared spectrum", "method": {"name": "r²SCAN+rVV10, from the harmonic vibrations at Γ and the Born charges, with the response to a field in r²SCAN", "program": "dft", "known_error": "In our tests of r²SCAN on 200 measured infrared and Raman lines of 41 crystals, half of the frequencies were within 1.6% and nine in ten within 7%, soft ones worst, but no intensity was compared with a measurement."}, "notes": ["By symmetry, the optical modes are 2A1g + 2Eg, seen in Raman spectra alone; and A2u + Eu, seen in infrared spectra alone.", "Only a few kinds of bond are examined in naming a mode's motion, so it may also stretch others.", "The lines are at their harmonic, transverse frequencies. Stability away from Γ wasn't calculated. Intensities are areas, averaged over directions and for a mole of the formula as it's written. A relative one has the largest as 100, and is null where symmetry forbids the line. Brackets give the direction of the field that is absorbed. Only the main shares of the kinetic energy are given."], "caution": "Some of these results are doubtful; see the notes after them.", "values": {"infrared_active_lines": 2, "strongest_line_cm-1": null}, "structure": {"cell": {"a": 3.757, "c": 23.292}, "sites": [["Ge", "6c", 0, 0, 0.1252], ["Se", "6c", 0, 0, 0.4012]], "relaxed_in": "r²SCAN+rVV10", "starting_structure": "a calculated one from the Alexandria database"}, "ground_state": {"method": "r²SCAN+rVV10", "program": "dft", "energy_above_hull_meV_per_atom": 0, "magnetic_order": "none"}, "notes_on_the_results": {"notes": ["In r²SCAN+rVV10 the least direct gap is only 0.28 eV, under our limit of 0.3 eV, below which the response to a field may not be converged. So the spectrum's numbers are only as calculated, and none but the number of lines counts as a value.", "The Born charges, as means over directions and each element's atoms, are 2.63 for Ge and −2.63 for Se. A line's dipole needn't follow from the mean Born charges, since their principal values run from 0.34 to 3.77 for Ge and from −3.77 to −0.34 for Se.", "The remaining notes are on the crystal's structure and ground state.", "In r²SCAN+rVV10, a gap as narrow as this crystal's is often half the real one, or less."]}, "run_times": {"this_property": ["r²SCAN+rVV10 finite-difference Γ-point phonons with their ground state (4 atoms, 400 k-points): 10 s on 16 vCPUs (AMD EPYC).", "r²SCAN DFPT permittivity and Born charges with their ground state (4 atoms, 400 k-points, further k-points of its own for the field's response): 33 s on 16 vCPUs (Intel Xeon).", "Together these used 11 vCPU-minutes."]}}